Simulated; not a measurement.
{"formula": "Ag2MgP2S6", "space_group": "C2/c", "property": "phonon spectrum", "method": {"name": "harmonic phonons by finite displacements in r²SCAN+rVV10", "program": "The DFT code for the forces and phonopy 4.13 for the interpolation, with our own scripts for the force constants and sums", "known_error": "In our tests of r²SCAN on insulators without moments, the highest optical frequency at Γ, without any longitudinal shift, was typically 1.3% from the measured one (91 crystals) and the entropy at 298 K 1.2% (62), with nine in ten within about 6 and 4%, but one soft polar mode was 30% too low."}, "notes": ["The force constants are from frozen waves at 6 distinct wavevectors, on a superlattice that is at least 12 Å across.", "The LO–TO splitting is from Born charges and ε∞ found by perturbation theory with r²SCAN.", "The optical frequencies at Γ are without the shift of the longitudinal modes.", "The sums over the modes are given whether or not the crystal survives to each temperature, and leave out anharmonicity and thermal expansion.", "An instability between the calculated wavevectors could be missed, as could a weak one to a uniform strain.", "The Debye temperature is that of a Debye spectrum with the same mean frequency, and can lie far from the usual one, which rests on the sound waves.", "The dispersion's lines are in the reciprocal axes of the conventional cell, and run from Γ up to the wave that doubles the primitive cell. A point with * is interpolated, which is least sure for the lowest branches, and can make a real mode imaginary. At ζ = 0 the longitudinal modes have their shift for that direction.", "Wavevectors q are in the reciprocal axes of the conventional cell. After ≡ comes the shortest equivalent one.", "The remaining notes are on the crystal's structure and ground state.", "r²SCAN+rVV10 puts Cu's and Ag's filled d levels too high, so such a compound's gap is typically 0.6 to 1.1 eV too narrow, and can close."], "caution": "Some of these results are doubtful; see the notes after them.", "structure": {"cell": {"a": 6.327, "b": 10.947, "c": 13.342, "beta": 98.8}, "sites": [["Ag", "8f", 0.0412, 0.0821, 0.3651], ["Mg", "4e", 0, 0.4176, 0.25], ["P", "8f", 0.0302, 0.2507, 0.835], ["S", "8f", 0.0648, 0.4169, 0.6198], ["S", "8f", 0.1483, 0.1126, 0.618], ["S", "8f", 0.1508, 0.2768, 0.1226]], "relaxed_in": "r²SCAN+rVV10", "starting_structure": "a calculated one from the Materials Project"}, "values": {"has_imaginary_modes": false, "highest_frequency_cm-1": 586, "optical_frequencies_at_gamma_cm-1": [23, 25, 25, 26, 53, 53, 54, 55, 58, 59, 85, 110, 110, 111, 113, 147, 147, 149, 150, 167, 168, 169, 173, 174, 179, 199, 200, 201, 202, 203, 211, 221, 226, 237, 240, 240, 243, 245, 247, 293, 295, 296, 297, 306, 308, 310, 312, 350, 361, 367, 367, 444, 455, 546, 546, 550, 550, 551, 553, 557, 557, 559, 560], "highest_longitudinal_frequency_at_gamma_cm-1": 585, "frequencies_at_zone_boundary_cm-1": {"q = (0, 0, 1/2)": [16, 16, 19, 19, 24, 24, 53, 53, 54, 54, 58, 58, 62, 62, 111, 111, 111, 111, 148, 148, 149, 149, 167, 167, 172, 172, 176, 176, 200, 200, 202, 202, 206, 206, 224, 224, 239, 239, 242, 242, 245, 245, 294, 294, 296, 296, 308, 308, 311, 311, 361, 361, 367, 367, 455, 455, 546, 546, 550, 550, 553, 553, 558, 558, 559, 559], "q = (1/2, 1/2, 0)": [19, 23, 57, 58, 59, 61, 61, 62, 65, 66, 67, 67, 77, 83, 106, 108, 128, 130, 150, 150, 155, 157, 160, 161, 174, 179, 193, 198, 211, 214, 217, 218, 220, 221, 222, 223, 237, 238, 240, 240, 260, 262, 281, 283, 287, 287, 297, 299, 305, 306, 326, 327, 365, 366, 439, 440, 547, 548, 556, 558, 565, 565, 567, 569, 583, 583], "q = (1, 0, 0) ≡ (0, 1, 0)": [19, 23, 57, 58, 58, 59, 61, 64, 64, 65, 67, 67, 75, 89, 106, 112, 128, 130, 146, 152, 156, 156, 156, 160, 180, 182, 192, 197, 208, 211, 214, 214, 218, 222, 224, 225, 230, 230, 249, 251, 264, 268, 280, 283, 290, 291, 294, 297, 301, 301, 324, 327, 365, 367, 438, 440, 547, 548, 554, 565, 566, 567, 568, 571, 572, 583], "q = (1/2, 1/2, 1/2)": [21, 22, 57, 57, 58, 60, 62, 63, 65, 66, 66, 68, 75, 85, 104, 111, 129, 130, 149, 154, 155, 157, 158, 163, 173, 180, 194, 197, 212, 213, 216, 219, 219, 220, 223, 224, 237, 238, 238, 241, 260, 263, 280, 283, 287, 288, 298, 298, 304, 306, 326, 326, 364, 366, 439, 440, 547, 548, 554, 560, 562, 565, 569, 571, 578, 586], "q = (1, 0, 1/2) ≡ (0, 1, 1/2)": [22, 22, 57, 57, 60, 60, 62, 62, 65, 65, 67, 67, 81, 81, 109, 109, 129, 129, 150, 150, 155, 155, 158, 158, 182, 182, 194, 194, 208, 208, 213, 213, 223, 223, 223, 223, 230, 230, 250, 250, 266, 266, 282, 282, 291, 291, 296, 296, 301, 301, 326, 326, 366, 366, 439, 439, 548, 548, 558, 558, 566, 566, 570, 570, 579, 579]}, "dispersion_cm-1": {"(ζ, 0, 0)": {"ζ = 0": [0, 0, 0, 23, 25, 25, 26, 53, 53, 54, 55, 58, 59, 85, 110, 110, 111, 113, 147, 148, 149, 150, 167, 168, 169, 174, 174, 179, 199, 200, 202, 203, 205, 211, 226, 230, 237, 240, 243, 245, 247, 248, 295, 295, 297, 299, 306, 310, 310, 312, 350, 361, 367, 367, 444, 455, 546, 546, 550, 550, 551, 553, 557, 559, 560, 584], "ζ = 1/2*": [19, 23, 56, 57, 58, 58, 62, 63, 65, 65, 66, 68, 73, 84, 111, 113, 124, 126, 145, 148, 154, 157, 162, 163, 171, 176, 194, 199, 211, 211, 214, 214, 220, 220, 225, 225, 238, 240, 248, 248, 254, 258, 281, 283, 289, 290, 297, 298, 304, 307, 325, 327, 363, 367, 438, 441, 547, 548, 554, 560, 565, 565, 567, 571, 581, 583], "ζ = 1": [19, 23, 57, 58, 58, 59, 61, 64, 64, 65, 67, 67, 75, 89, 106, 112, 128, 130, 146, 152, 156, 156, 156, 160, 180, 182, 192, 197, 208, 211, 214, 214, 218, 222, 224, 225, 230, 230, 249, 251, 264, 268, 280, 283, 290, 291, 294, 297, 301, 301, 324, 327, 365, 367, 438, 440, 547, 548, 554, 565, 566, 567, 568, 571, 572, 583]}, "(0, ζ, 0)": {"ζ = 0": [0, 0, 0, 23, 25, 25, 26, 53, 53, 54, 55, 58, 59, 85, 110, 110, 111, 113, 147, 149, 149, 150, 167, 168, 169, 173, 174, 179, 199, 200, 201, 202, 205, 211, 221, 226, 237, 239, 240, 243, 247, 259, 293, 295, 295, 301, 306, 308, 312, 317, 350, 361, 367, 367, 444, 455, 546, 550, 550, 550, 551, 557, 557, 557, 560, 580], "ζ = 1/2*": [16, 22, 39, 45, 49, 57, 57, 59, 60, 64, 66, 68, 69, 85, 114, 116, 122, 124, 138, 141, 152, 153, 155, 157, 169, 171, 195, 195, 198, 203, 209, 209, 214, 214, 224, 227, 231, 235, 243, 245, 254, 263, 290, 290, 292, 296, 299, 302, 308, 312, 339, 345, 366, 367, 441, 445, 547, 549, 552, 559, 560, 562, 562, 565, 566, 581], "ζ = 1": [19, 23, 57, 58, 58, 59, 61, 64, 64, 65, 67, 67, 75, 89, 106, 112, 128, 130, 146, 152, 156, 156, 156, 160, 180, 182, 192, 197, 208, 211, 214, 214, 218, 222, 224, 225, 230, 230, 249, 251, 264, 268, 280, 283, 290, 291, 294, 297, 301, 301, 324, 327, 365, 367, 438, 440, 547, 548, 554, 565, 566, 567, 568, 571, 572, 583]}, "(0, 0, ζ)": {"ζ = 0": [0, 0, 0, 23, 25, 26, 39, 53, 53, 54, 55, 58, 59, 85, 110, 110, 111, 113, 147, 147, 149, 150, 167, 168, 169, 173, 174, 179, 199, 200, 201, 202, 203, 211, 221, 226, 237, 240, 240, 243, 245, 247, 293, 295, 295, 297, 306, 308, 310, 312, 361, 361, 367, 367, 454, 455, 546, 546, 550, 550, 551, 553, 557, 557, 559, 560], "ζ = 1/4*": [9, 9, 19, 23, 24, 24, 44, 53, 53, 54, 55, 58, 59, 78, 110, 110, 111, 112, 147, 148, 149, 150, 167, 167, 171, 173, 174, 178, 199, 201, 201, 202, 203, 209, 222, 225, 238, 240, 240, 243, 245, 246, 293, 295, 295, 297, 307, 308, 311, 312, 361, 361, 367, 367, 454, 455, 546, 546, 550, 550, 552, 553, 557, 558, 559, 560], "ζ = 1/2": [16, 16, 19, 19, 24, 24, 53, 53, 54, 54, 58, 58, 62, 62, 111, 111, 111, 111, 148, 148, 149, 149, 167, 167, 172, 172, 176, 176, 200, 200, 202, 202, 206, 206, 224, 224, 239, 239, 242, 242, 245, 245, 294, 294, 296, 296, 308, 308, 311, 311, 361, 361, 367, 367, 455, 455, 546, 546, 550, 550, 553, 553, 558, 558, 559, 559]}}, "density_of_states": {"bin_width_cm-1": 40, "percent_of_modes": [4, 16, 5, 10, 8, 15, 6, 12, 3, 3, 1, 2, 0, 7, 9]}, "mean_frequency_cm-1": 248, "mean_frequency_by_element_cm-1": {"Ag": 78, "Mg": 221, "P": 405, "S": 257}, "debye_temperature_of_the_mean_frequency_K": 476, "widest_gap_cm-1": 91, "branch_groups": [{"branches": 42, "range_cm-1": [0, 268], "kinetic_energy_percent": {"S": 52, "Ag": 28, "Mg": 11}}, {"branches": 12, "range_cm-1": [279, 368], "kinetic_energy_percent": {"S": 77, "Mg": 12}}, {"branches": 2, "range_cm-1": [438, 455], "kinetic_energy_percent": {"S": 74, "P": 26}}, {"branches": 10, "range_cm-1": [546, 586], "kinetic_energy_percent": {"P": 65, "S": 34}}], "zero_point_energy_meV_per_atom": 46.1, "vibrational_free_energy_meV_per_atom": {"50 K": 45, "100 K": 42, "200 K": 25, "298 K": -1, "600 K": -120, "1000 K": -335}, "vibrational_entropy_J_per_K_mol_atoms": {"50 K": 4.3, "100 K": 10.4, "200 K": 21.2, "298 K": 29.2, "600 K": 45.3, "1000 K": 57.7}, "isochoric_heat_capacity_J_per_K_mol_atoms": {"50 K": 6.0, "100 K": 12.1, "200 K": 18.7, "298 K": 21.5, "600 K": 23.9, "1000 K": 24.6}, "isochoric_specific_heat_at_298_K_J_per_g_K": 0.478, "mean_on_site_force_constant_N_per_m": {"Ag": 62, "Mg": 79, "P": 363, "S": 158}, "rms_displacement_along_one_axis_at_298_K_Å": {"Ag": 0.199, "Mg": 0.118, "P": 0.096, "S": 0.111}, "rms_displacement_along_one_axis_at_0_K_Å": {"Ag": 0.056, "Mg": 0.062, "P": 0.047, "S": 0.054}, "rms_displacement_by_axis_at_298_K_Å": {"Ag": {"a": 0.124, "b": 0.125, "c": 0.293}, "Mg": {"a": 0.113, "b": 0.108, "c": 0.13}, "P": {"a": 0.087, "b": 0.088, "c": 0.112}, "S": {"a": 0.101, "b": 0.101, "c": 0.128}}}, "ground_state": {"method": "r²SCAN+rVV10", "program": "dft", "energy_above_hull_meV_per_atom": 0, "magnetic_order": "none"}, "notes_on_the_results": {"notes": ["The zone's boundary is listed only where a wave doubles the cell. The softest mode there has 47% of its kinetic energy on Ag, 37% on S and 12% on P.", "The displacements are rough, since they rest on long waves that slide layers, chains or molecules past one another.", "The remaining notes are on the crystal's structure and ground state.", "The crystal's relaxation moved far from the starting structure."]}, "run_times": {"this_property": ["r²SCAN+rVV10 single point, 152 runs: from 10 s (22 atoms, 64 k-points) to 2.8 min (44 atoms, 32 k-points) on 16 vCPUs, summing to 2.3 h.", "r²SCAN DFPT permittivity and Born charges with their ground state (22 atoms, 32 k-points, further k-points of its own for the field's response): 72 s on 4 vCPUs (AMD EPYC 9R45).", "phonopy, phonon spectrum and thermal properties from given force constants (22 atoms): 13 s on 4 vCPUs (Intel Xeon).", "phonopy, phonon density of states from given force constants (22 atoms): 4 s on 4 vCPUs (Intel Xeon).", "phonopy, phonon dispersion from given force constants (22 atoms): 1 s on 4 vCPUs (Intel Xeon).", "Together these used 38 vCPU-hours."]}}